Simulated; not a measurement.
{"title": "Selective deposition: a molecule's loss from a full layer of AcOH [acetic acid] on bare Co(0001), by H₂ [hydrogen]", "notation": "A star marks what is bound to the surface. Where an atom or a bond is called the face's, it may be the layer's.", "scope": "Only a few sorts of loss were searched, and “the by-product” is whatever leaves the layer. The co-reactant has to react within the layer. Any that splits elsewhere on the metal and diffuses in is left out. No other isomer of what leaves was searched.", "series": [{"series": "Selective deposition: a molecule's loss from a layer of AcOH [acetic acid] on each surface, by H₂ [hydrogen]", "what_changes": "the surface"}, {"series": "Selective deposition: a molecule's loss from a layer of each inhibitor on bare Co(0001), by H₂ [hydrogen]", "what_changes": "the inhibitor"}, {"series": "Selective deposition: a molecule's loss from a layer of AcOH [acetic acid] on bare Co(0001), by each co-reactant", "what_changes": "the co-reactant"}], "method": {"slab": "The slab was cut from the bulk crystal, with 4 atomic layers. The lowest 2 are held at the bulk's places. Its pattern was then repeated in a wider cell. It carries a layer of C₂H₃O₂ from AcOH, held by O–Co bonds (AcOH → C₂H₃O₂* + ½ H₂), with 10 in the cell, or 6.8 per nm². Learned potentials proposed that packing, and it's full by our own criterion. For each sort of loss up to three molecules were tried, from the half that the potential finds better held (or the nearest pairs, for a disulfide), and the easiest is given. A weaker one may go sooner, and the last ones later. For this record DFT relaxed all but the 56 held atoms of the slab's 182 (Co₁₁₂C₂₀H₃₀O₂₀), in a periodic cell of 13.03 by 13.03 Å at 120° (1.47 nm²) that is 27.5 Å high.", "dft": "Plane-wave PAW DFT in our DFT code, with a cutoff of 540 eV (around which the plane waves fade out), a 2×2 mesh of k-points shifted from Γ by 0.5 and 0.5 of a step, Gaussian smearing of 0.2 eV and a dipole correction. Each gas is one molecule in a box, at the same cutoff. Structures were converged on r²SCAN+rVV10's own forces, to 0.03 eV/Å unless a doubt says otherwise, by our optimiser, in which a learned potential only chooses the next point. Each energy is then a single point with a search for lower electronic states, magnetic ones included. That search keeps the slab's magnetic order.", "search_for_poses": "The bound state is the lowest unreacted one that the searches for reactions met, so only places near the reacting sites were tried.", "search_for_reactions": "The sorts of reaction were chosen by rule, from the molecule's groups and the face's sites. Each was searched with the potential PET-MAD (PET-MAD-S 1.6, learned from r²SCAN without spin), with D3(BJ) added, from many docked starts at a few sites of each kind, by climbing from half-made bonds and by driving them. DFT followed the likeliest paths of the likeliest sorts, going by their tops and by how firmly their products are held. A product is its own path's, and a lower one may lie at another site. A saddle has a negative curvature in DFT, and was followed down on both sides. No barrier was searched for between the gas, the bound state and a path's own start. A lower path, or another reaction altogether, may exist.", "states": "All of these are r²SCAN+rVV10's, unless a key names another method. An atom's number is its place in the cell, and a bonded neighbour is any atom within about 1.3 times the sum of the covalent radii, which at a saddle can be a mere contact. Energies count from the surface before the step, with any arriving gas far away. An imaginary wavenumber is from DFT's curvature along a direction that the optimiser's model gave, so its size is a lower limit. Atoms' moments are Hirshfeld's. Where a molecule has no bound empty level, its LUMO is a state of its box. A d band's centre is taken from 10 eV below the Fermi level to 5 eV above. The dipole is the whole cell's, and is positive where its positive end is on top. Lists of vibrations hold the other atoms still, and so can give a smaller imaginary one. Positions are those of the molecule and the atoms that hold it, with the vacuum along +z."}, "known_errors": ["This method's transition states missed our check against measurements: r²SCAN+rVV10 put 18 of 19, mostly of small molecules on silicon and metals, lower against the gas than experiments do, and was off by 0.38 eV on average (76% of their mean size, or 3.7 decades in a rate at 250 °C), and rev-vdW-DF2 by 0.30 eV (59%). A second check judged r²SCAN+rVV10's mean errors by pass marks that we fixed beforehand. Its measurements are mostly of small molecules, and its desorptions mostly of weakly bound ones, near 200 K. The 55 free-energy barriers to desorption from metals were 22% off, mostly too high, which passes, but is no better than guessing one value for all (rev-vdW-DF2 was 30% off, mostly too low, and misses). Without Au and Ag r²SCAN+rVV10's error is 32%, which would miss. The 31 on bare oxides and graphite were 18% off, which passes (rev-vdW-DF2 was 29% off, and misses). The 20 prefactors of desorption were 1.5 decades off, mostly too high, which only just passes, but is no better than guessing one value for all. The 16 free-energy barriers to a first reaction on metals were 26% off, mostly too low, which misses (rev-vdW-DF2 was 26% off, mostly too low, and misses). The 14 free-energy barriers to a layer's decomposition on metals were 51% off, mostly too high, which misses, and is no better than guessing one value for all (rev-vdW-DF2 was 50% off, and misses). The worst was four times too high, in a perfect layer that left its fragments no free site, and 3 more layers gave no value. The 10 chances that a precursor reacts at a collision were 4.2 decades off, too high in 8, which misses, and is no better than guessing one value for all (rev-vdW-DF2 was 4.0 decades off, too high in 8, and misses). About half of those references are our estimates from the dose that saturates a face, whereas the calculation is for its best site. The 12 chances that H₂ or CH₄ reacts at a collision with a metal were 1.6 decades off, too high in 12, which passes (rev-vdW-DF2 was 1.0 decades off, too high in 10, and passes). The 43 full layers' densities were 27% off, which misses. On metals the outcome was right for 42 of 43 molecules that react on heating, and 18 of 27 that leave whole, which misses. Another 5 of its slowest cases hadn't ended. No rate was checked for a precursor of Mo, Ru or Hf, on a native oxide, or for any precursor on a layer.", "Four cases with cobalt's spin, three of them on its oxide, were repeated in VASP as r²SCAN+rVV10 single points. Of their 14 energies, 12 agree within 0.03 eV (by 1% of their mean size, on average). The other two are 0.4 and 1.1 eV higher in VASP (32% and 24%), which kept another spin in the first, and probably another electronic state in the second. Two repeats on the metal didn't finish.", "Outside the rates, energies are electronic ones, extrapolated to no smearing, with no zero-point, thermal or entropy terms and no spin–orbit coupling. They hold for this slab and coverage, and the slab's size wasn't varied for this case.", "The layer is one small, perfect patch, and its neighbours' rearranging adds noise to every energy. A molecule beside a gap, a step or an earlier loss may go much sooner. One that has made further bonds to the face or to its neighbours, which this layer leaves out, may go much later.", "These are calculated steps on ideal slabs, and no forecast of whether or where a film grows, even where the methods agree. A rule that we built on such steps called 22 of 50 published cases of selective deposition rightly (44%), where always saying “no selectivity” gets 25."], "doubts": ["Some of these results are doubtful; see the notes after them."], "binding": {"value": {"quantity": "adsorption energy, which is negative where it binds. With its sign turned it's the barrier to desorption, if none lies in the way of adsorption"}, "held_by": "2 bonds between its H and the face's Co", "shortest_distances_Å": {"its H to the face's Co": 1.68}, "its_most_stretched_bond": "H–H, by 10%", "states": {"the surface alone": {"bonded_neighbours_Å": {"Co111": "O116 2.09, 9 Co at 2.40 to 2.49"}, "bader_charges_e": {"Co111": 0.21}, "moments_muB": {"cell": 202.9, "Co111": 1.85}, "work_function_eV": 2.88, "d_band_centres_from_the_fermi_level_eV": {"Co111": -1.83}, "cell's_moment_by_method_muB": {"r²SCAN+rVV10": 202.9, "rev-vdW-DF2": 187.2, "optB88-vdW": 186.3, "RPBE": 189.4}, "dipole_e_Å": 1.85}, "the free molecule": {"bonded_neighbours_Å": {"H183": "H184 0.74", "H184": "H183 0.74"}, "bader_charges_e": {"H183": 0.0, "H184": 0.0}, "homo_lumo_gap_eV": {"r²SCAN+rVV10": 10.91}}, "the bound molecule": {"bonded_neighbours_Å": {"Co111": "H184 1.68, H183 1.68, 9 Co at 2.36 to 2.51", "H183": "H184 0.81, Co111 1.68", "H184": "H183 0.81, Co111 1.68"}, "bader_charges_e": {"Co111": 0.05, "H183": 0.01, "H184": 0.0, "sum over the atoms from the gas": 0.0}, "moments_muB": {"cell": 202.77, "Co111": 1.6, "H183": -0.01, "H184": -0.01}, "work_function_eV": 2.91, "dipole_e_Å": 1.82}}, "vibrations": {"method": "r²SCAN+rVV10, harmonic, with imaginary wavenumbers written as negative", "moving_atoms": "H2O", "zero_point_energy_less_the_reactants_eV": 0.16, "wavenumbers_per_cm": [3304, 1467, 991, 766, 631, 498, 450, 328, 274]}, "positions_Å": "Co111 3.28 13.14 11.96; H183 3.80 13.14 13.56; H184 3.01 12.97 13.61"}, "reactions": [{"sort": "the group's replacement by the co-reactant", "equation": "C₂H₃O₂* + H₂ → AcOH + H*", "reacting_bonds": {"where_the_path's_search_began": "at a Co atom bonded to nine Co and one O, for the first molecule that was tried", "bonds_to_form": ["H184–O157"], "bonds_to_break": ["H183–H184"], "pairs_that_the_search_drew_together": ["H183–Co110"], "bonds_free_to_break_or_stay": ["O157–Co110", "O158–Co106"]}, "outcome": "Two saddles were found on the path.", "doubts": ["Some of these results are doubtful; see the notes after them."], "values": [{"quantity": "barrier, from the bound molecule to the highest saddle"}, {"quantity": "energy of the highest saddle, from the reactants apart", "eV": {"optB88-vdW": 0.41, "rev-vdW-DF2": 0.3, "RPBE": 0.77}}, {"quantity": "largest rise to a saddle on the path itself, between the two states that give it in r²SCAN+rVV10", "definition": "The energy of saddle 2 less that of intermediate 1. It's the path's largest rise from a minimum to a later saddle.", "eV": {"r²SCAN+rVV10": 0.56, "optB88-vdW": 0.36, "rev-vdW-DF2": 0.33}}, {"quantity": "reaction energy with all the products on the surface, from the reactants apart", "eV": {"r²SCAN+rVV10": -0.21, "optB88-vdW": -0.11, "rev-vdW-DF2": -0.17, "RPBE": -0.02}}, {"quantity": "reaction energy with the by-product in the gas, from the reactants apart", "eV": {"r²SCAN+rVV10": 0.56, "optB88-vdW": 0.53, "rev-vdW-DF2": 0.28, "RPBE": -1.14}, "agreement": "The slab's 3 methods with dispersion agree on the sign, and span 0.28 eV, or 50% of r²SCAN+rVV10's value. RPBE, without dispersion, has the opposite sign to r²SCAN+rVV10."}, {"quantity": "desorption energy of the by-product, which includes the surface's relaxation afterwards, with no barrier searched for"}], "notes": ["Where two minima follow each other on the path, the saddle between them wasn't located. They can differ in conformation or in bonding."], "states": [{"state": "the path's start", "is": "a minimum", "energy_eV": -0.02, "lengths_Å": {"H184–O157": 2.18, "H183–H184": 0.81, "H183–Co110": 3.01, "O157–Co110": 2.02, "O158–Co106": 1.98}, "bonded_neighbours_Å": {"Co106": "O158 1.98, 9 Co at 2.43 to 2.49", "Co110": "O157 2.02, 9 Co at 2.43 to 2.50", "O157": "C156 1.26, Co110 2.02", "O158": "C156 1.25, Co106 1.98", "H183": "H184 0.81, Co111 1.68", "H184": "H183 0.81, Co111 1.68"}, "bader_charges_e": {"O157": -1.24, "O158": -1.21, "H183": 0.01, "H184": 0.0, "sum over the atoms from the gas": 0.0}, "moments_muB": {"cell": 202.77, "Co106": 1.83, "Co110": 1.85, "O157": 0.02, "O158": 0.03, "H183": -0.01, "H184": -0.01}, "work_function_eV": 2.91, "dipole_e_Å": 1.82, "other_bonds_since_the_reactants": "Co111–H183 and Co111–H184 formed, and Co111–O116 parted"}, {"state": "saddle 1", "is": "a saddle", "energy_eV": 0.21, "lengths_Å": {"H184–O157": 2.4, "H183–H184": 1.23, "H183–Co110": 2.66, "O157–Co110": 2.03, "O158–Co106": 1.98}, "angles_deg": {"H183–H184–O157": 78, "Co110–O157–H184": 69}, "imaginary_wavenumber_per_cm": 943, "bonded_neighbours_Å": {"Co106": "O158 1.98, 9 Co at 2.43 to 2.50", "Co110": "O157 2.03, 9 Co at 2.43 to 2.49", "O157": "C156 1.26, Co110 2.03", "O158": "C156 1.25, Co106 1.98", "H183": "Co111 1.49", "H184": "Co111 1.51"}, "bader_charges_e": {"Co110": 0.28, "O157": -1.24, "O158": -1.21, "H183": -0.07, "H184": -0.1}, "moments_muB": {"cell": 202.65, "Co106": 1.84, "Co110": 1.89, "O157": 0.03, "O158": 0.03, "H183": -0.03, "H184": -0.02}, "work_function_eV": 2.95, "dipole_e_Å": 1.79, "other_bonds_since_the_reactants": "Co111–H183 and Co111–H184 formed, and Co111–O116 parted"}, {"state": "intermediate 1", "is": "a minimum", "energy_eV": -0.31, "lengths_Å": {"H184–O157": 2.68, "H183–H184": 2.6, "H183–Co110": 2.78, "O157–Co110": 2.01, "O158–Co106": 1.98}, "bonded_neighbours_Å": {"Co106": "O158 1.98, 9 Co at 2.43 to 2.50", "Co110": "O157 2.01, 9 Co at 2.44 to 2.48", "O157": "C156 1.26, Co110 2.01", "O158": "C156 1.26, Co106 1.98", "H183": "Co111 1.64, Co112 1.68, Co89 1.77", "H184": "Co107 1.66, Co111 1.67, Co108 1.80"}, "bader_charges_e": {"Co110": 0.28, "O157": -1.24, "O158": -1.21, "H183": -0.29, "H184": -0.31}, "moments_muB": {"cell": 203.09, "Co106": 1.84, "Co110": 1.9, "O157": 0.03, "O158": 0.03, "H183": -0.01, "H184": 0.0}, "work_function_eV": 2.99, "dipole_e_Å": 1.75, "other_bonds_since_the_reactants": "Co89–H183, Co107–H184, Co108–H184, Co111–H183, Co111–H184 and Co112–H183 formed, and Co111–O116 parted"}, {"state": "intermediate 2", "is": "a minimum", "energy_eV": -0.26, "lengths_Å": {"H184–O157": 2.46, "H183–H184": 1.83, "H183–Co110": 1.81, "O157–Co110": 3.09, "O158–Co106": 2.11}, "other_bonds_since_the_reactants": "Co107–H184, Co110–O158, Co110–H184, Co111–H183, Co111–H184 and Co112–H183 formed, and Co93–O136 and Co111–O116 parted"}, {"state": "saddle 2", "is": "a saddle", "lengths_Å": {"H184–O157": 1.37, "H183–H184": 1.84, "H183–Co110": 1.79, "O157–Co110": 3.06, "O158–Co106": 2.3}, "angles_deg": {"H183–H184–O157": 109, "Co110–O157–H184": 39}, "imaginary_wavenumber_per_cm": 1190, "bonded_neighbours_Å": {"Co106": "9 Co at 2.37 to 2.49", "Co110": "H183 1.79, O158 2.07, 9 Co at 2.40 to 2.52", "O157": "C156 1.26", "O158": "C156 1.27, Co110 2.07", "H183": "Co112 1.69, Co111 1.70, Co110 1.79", "H184": "none"}, "bader_charges_e": {"Co106": 0.16, "Co110": 0.3, "O157": -1.16, "O158": -1.25, "H183": -0.34, "H184": 0.14}, "moments_muB": {"cell": 202.66, "Co106": 1.86, "Co110": 1.76, "O157": -0.03, "O158": 0.04, "H183": 0.0, "H184": -0.03}, "work_function_eV": 2.97, "dipole_e_Å": 1.77, "other_bonds_since_the_reactants": "Co111–H183 and Co112–H183 formed, and Co93–O136 and Co111–O116 parted"}, {"state": "the path's end", "is": "a minimum", "energy_eV": -0.21, "lengths_Å": {"H184–O157": 0.99, "H183–H184": 2.03, "H183–Co110": 1.77, "O157–Co110": 3.39, "O158–Co106": 2.6}, "bonded_neighbours_Å": {"Co106": "9 Co at 2.34 to 2.48", "Co110": "H183 1.77, O158 2.15, 9 Co at 2.42 to 2.57", "O157": "H184 0.99, C156 1.32", "O158": "C156 1.23, Co110 2.15", "H183": "Co111 1.70, Co112 1.77, Co110 1.77", "H184": "O157 0.99"}, "bader_charges_e": {"Co106": 0.1, "Co110": 0.26, "O157": -1.19, "O158": -1.25, "H183": -0.39}, "moments_muB": {"cell": 202.72, "Co106": 1.85, "Co110": 1.8, "O157": 0.0, "O158": 0.03, "H183": 0.01, "H184": 0.0}, "work_function_eV": 2.86, "dipole_e_Å": 1.87, "other_bonds_since_the_reactants": "Co110–O158, Co111–H183 and Co112–H183 formed, and Co93–O136 and Co111–O116 parted"}, {"state": "the surface after the step", "is": "a minimum", "lengths_Å": {"H183–Co110": 1.74}, "bonded_neighbours_Å": {"Co106": "9 Co at 2.35 to 2.48", "Co110": "H183 1.74, 9 Co at 2.39 to 2.48", "H183": "Co111 1.73, Co110 1.74, Co112 1.78"}, "bader_charges_e": {"Co106": 0.06, "Co110": 0.09, "H183": -0.37}, "moments_muB": {"cell": 202.72, "Co106": 1.85, "Co110": 1.78, "H183": 0.01}, "work_function_eV": 3.03, "cell's_moment_by_method_muB": {"r²SCAN+rVV10": 202.7, "rev-vdW-DF2": 187.0, "optB88-vdW": 186.2, "RPBE": 189.2}, "dipole_e_Å": 1.72, "other_bonds_since_the_reactants": "Co111–H183 and Co112–H183 formed, and Co93–O136 and Co111–O116 parted"}, {"state": "the leaving gas", "is": "a molecule of C₂H₄O₂", "lengths_Å": {"H184–O157": 0.97}, "bonded_neighbours_Å": {"O157": "H184 0.97, C156 1.36", "O158": "C156 1.20", "H184": "O157 0.97"}, "bader_charges_e": {"O157": -1.15, "O158": -1.23, "H184": 0.59}, "homo_lumo_gap_eV": {"r²SCAN+rVV10": 6.05}}], "vibrations_at_its_top": {"method": "r²SCAN+rVV10, harmonic, with imaginary wavenumbers written as negative", "moving_atoms": "C2H5O2", "zero_point_energy_less_the_reactants_eV": 0.03, "wavenumbers_per_cm": [3158, 3120, 3037, 1560, 1468, 1453, 1414, 1350, 1265, 1202, 1049, 1030, 996, 902, 800, 763, 643, 603, 484, 229, 206, 191, 151, 136, 121, 84, -1192]}, "positions_Å": {"saddle 2": "Co106 0.49 9.95 11.94; Co110 2.75 10.76 12.08; Co111 3.24 13.14 12.00; Co112 5.15 11.55 11.98; C155 1.10 10.32 16.03; C156 1.63 10.89 14.75; O157 1.83 12.13 14.66; O158 1.84 10.07 13.81; H159 1.73 9.49 16.35; H160 0.10 9.93 15.82; H161 1.05 11.08 16.81; H183 3.82 11.89 12.97; H184 2.09 12.39 13.34", "the surface after the step": "Co106 0.49 9.95 11.92; Co110 2.78 10.75 11.96; Co111 3.26 13.15 11.94; Co112 5.12 11.56 12.05; H183 3.64 11.85 13.01"}, "notes_on_the_results": {"doubts": ["By the surface after the step, Co93–O136 parted too. The energies include that."]}}], "notes_on_the_results": {"doubts": ["The face has rearranged under the bound molecule, in that 1 of its Co–O bonds parted. The binding includes that, and no barrier to it was searched for."]}, "run_times": ["r²SCAN+rVV10 relaxation in our DFT code, with the learned potential PET-MAD choosing the steps, 7 runs (176 to 184 atoms): 748 to 4,019 s each on 32 vCPUs (AMD EPYC, Intel Xeon).", "r²SCAN+rVV10 single point in our DFT code, with a search for lower electronic states, 13 runs (176 to 184 atoms): 467 to 1,447 s each on 32 vCPUs (AMD EPYC, Intel Xeon).", "r²SCAN+rVV10 relaxation of a molecule in our DFT code, with the learned potential PET-MAD choosing the steps, 2 runs (2 to 8 atoms): 13 to 33 s each on 8 vCPUs (AMD EPYC).", "r²SCAN+rVV10 single point of a molecule in our DFT code, with a search for lower electronic states, 2 runs (2 to 8 atoms): 18 to 38 s each on 8 vCPUs (AMD EPYC).", "search for the step's paths with the learned potential PET-MAD and D3(BJ) (184 atoms): 7,472 s on 32 vCPUs (AMD EPYC).", "r²SCAN+rVV10 search for saddles and their ends in our DFT code, with the learned potential PET-MAD choosing the steps (184 atoms): 8,249 s on 32 vCPUs (AMD EPYC).", "anneals by molecular dynamics, and relaxations with a learned potential, and not DFT (176 atoms): 60 s on one shared H100.", "rev-vdW-DF2 single point of a molecule in our DFT code, with a search for lower electronic states, 2 runs (2 to 8 atoms): 10 to 19 s each on 8 vCPUs (AMD EPYC).", "optB88-vdW single point of a molecule in our DFT code, with a search for lower electronic states, 2 runs (2 to 8 atoms): 10 to 22 s each on 8 vCPUs (AMD EPYC, Intel Xeon).", "RPBE single point of a molecule in our DFT code, with a search for lower electronic states, 2 runs (2 to 8 atoms): 6 to 12 s each on 8 vCPUs (AMD EPYC).", "rev-vdW-DF2 single point in our DFT code, with a search for lower electronic states (182 atoms): 469 s on 32 vCPUs (Intel Xeon).", "optB88-vdW single point in our DFT code, with a search for lower electronic states (182 atoms): 470 s on 32 vCPUs (Intel Xeon).", "RPBE single point in our DFT code, with a search for lower electronic states (182 atoms): 237 s on 32 vCPUs (AMD EPYC).", "rev-vdW-DF2 single points on 6 structures in our DFT code, with a search for lower electronic states (184 atoms): 1,645 s on 32 vCPUs (AMD EPYC).", "optB88-vdW single points on 6 structures in our DFT code, with a search for lower electronic states (184 atoms): 2,384 s on 32 vCPUs (AMD EPYC).", "RPBE single points on 6 structures in our DFT code, with a search for lower electronic states (184 atoms): 1,858 s on 32 vCPUs (AMD EPYC).", "r²SCAN+rVV10 force constants by finite differences in our DFT code, 6 runs (176 to 184 atoms): 1,017 to 4,944 s each on 32 vCPUs (AMD EPYC, Intel Xeon).", "r²SCAN+rVV10 force constants by finite differences in our DFT code, 2 runs (2 to 8 atoms): 25 to 185 s each on 8 vCPUs (AMD EPYC)."]}